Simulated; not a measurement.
{"formula": "Mg4TiN4", "space_group": "P-1", "property": "point defect", "of": {"defect": "Cr on Mg's site", "site": ["Mg", "2i", 0.2548, 0.7401, 0.5028]}, "method": {"name": "r²SCAN supercell at one k-point, searched from several starting structures in PBEsol, relaxed in VASP, given its energies by single points in our DFT code, corrected for its size, and set against HSE06's band edges", "program": "VASP 6.6.1 for the supercells' structures, with our DFT code for their energies, our DFT code for the band edges and the permittivity, and pydefect 0.10.1 for the correction", "known_error": "Twenty-nine levels of Ti to Cu, nearly all in tetrahedral semiconductors, were 0.2 eV from measured ones on average, but both in gaps of over 3.5 eV were 0.8 too high; formation energies were 0.5 eV off for Schottky and Frenkel pairs, nearly all in halides, and a like calculation of neutral oxygen vacancies was 0.8 eV off. All those tests but the oxygen vacancies' had VASP's energies for the supercells, and not our DFT code's. The cells weren't relaxed again in our DFT code, which would usually change the energies only slightly. A capture's relaxation and emission peak are more sensitive to that."}, "notes": ["Aligned by the mean electrostatic potential, HSE06's valence-band top lies 0.58 eV below r²SCAN's, and its conduction-band bottom 0.01 eV below r²SCAN's, whose gap is 2.22 eV with the supercell's settings. Unless it is said below, a deep level stays put while those edges move, so its depth changes by that edge's shift.", "The remaining notes are on the crystal's structure and ground state.", "The gap in r²SCAN is typically 20 to 30% too narrow, by our tests."], "caution": "Some of these results are doubtful; see the notes after them.", "values": {"host_band_gap_eV": 2.78, "stable_charges": [3, 2, 1, 0], "transition_levels": [{"charges": "+3/+2", "above_valence_band_eV": 0.23, "below_conduction_band_eV": 2.56}, {"charges": "+2/+1", "above_valence_band_eV": 1.41, "below_conduction_band_eV": 1.37}, {"charges": "+1/0", "above_valence_band_eV": 2.33, "below_conduction_band_eV": 0.45}], "formation_energy_with_fermi_level_at_valence_band_top_eV": {"+4": -2.59, "+3": -2.64, "+2": -2.42, "+1": -1.01, "0": 1.32, "-1": 4.32}, "formation_energy_with_fermi_level_in_mid_gap_eV": 0.37, "growth_for_these_energies": {"favours_the_defect": "most", "chemical_potentials_from_elements_at_0_K_eV": {"Cr": 0.0, "Mg": -0.39}, "in_equilibrium_with": ["the phases into which the crystal would decompose, in its place", "elemental Cr", "solid Mg₃N₂ from the Materials Project", "solid CrN from the Materials Project"]}, "unpaired_electrons": {"+3": 1, "+2": 2, "+1": 3, "0": 4}, "capture_of_a_carrier": {"charge_before": 1, "captures": "hole", "zero_phonon_line_eV": 1.41, "relaxation_energy_eV": 0.64, "mean_phonon_energy_meV": 64, "huang_rhys_factor": 10.0, "classical_barrier_to_nonradiative_capture_eV": 0.23, "emission_peak_if_radiative_eV": 0.77, "emission_width_at_300_K_eV": 0.52}}, "structure": {"cell": {"a": 5.424, "b": 5.443, "c": 8.218, "alpha": 70.68, "beta": 83.59, "gamma": 68.87}, "sites": [["Mg", "2i", 0.2267, 0.3235, 0.2957], ["Mg", "2i", 0.2366, 0.5549, 0.9259], ["Mg", "2i", 0.242, 0.9793, 0.0867], ["Mg", "2i", 0.2548, 0.7401, 0.5028], ["Ti", "2i", 0.2222, 0.1072, 0.7301], ["N", "2i", 0.0063, 0.9148, 0.696], ["N", "2i", 0.01, 0.309, 0.8792], ["N", "2i", 0.3404, 0.3196, 0.5267], ["N", "2i", 0.4929, 0.8088, 0.8915]], "relaxed_in": "r²SCAN", "starting_structure": "a calculated one from the Materials Project"}, "ground_state": {"method": "r²SCAN", "program": "our DFT code", "energy_above_hull_meV_per_atom": 34, "magnetic_order": "none"}, "notes_on_the_results": {"notes": ["Charges from +4 to −2 were calculated, in a supercell of 72 atoms whose images lie 10.2 Å apart. There, at one mean-value k-point, away from Γ, VASP relaxed 39 defect structures with PBEsol, and then, with r²SCAN, the best at each charge that the defect held. A relaxation stops, often at its first step in the second functional, once it is predicted to gain under 4 meV more in the first or 8 meV in the second, and that gain is counted. One that runs out of steps may have up to 50 meV left. The size correction (after Kumagai and Oba) uses a static permittivity of 11.7 to 13.0 by axis. Of three sites it is on the one that is lowest at a charge of +4, by 0.38 and 0.89 eV in PBEsol. Its other charges were started only there, and on another site its levels may differ. Of the four sites that Mg has, only three were calculated.", "The formation energies and levels are from single points in our DFT code with r²SCAN, at the same k-point, on the structures that VASP relaxed: the perfect cell's and the defect's at charges of +4, +3, +2, +1, 0 and −1. The elements' energies are our DFT code's too, as the chemical potentials are. The structures, the spins, the orbitals that decide which states count and the relaxation that follows a capture are VASP's. So are r²SCAN's own gap and band edges above, and the energy by which the perfect crystal traps a carrier, which therefore compares only roughly with the energies here. Any other structure's energy is VASP's, plus the two codes' difference at the nearest of those charges.", "No negative state was found to be stable in the gap (though the crossing (0/−1) lies only 0.21 eV inside the conduction band).", "At a charge of +3, with one unpaired electron and 82% of the atoms' spin on one Cr, it has 4 N at 1.76 to 1.92 Å, where Mg had 4 N at 2.10 to 2.20 Å. At a charge of +2, with two unpaired electrons and 89% of the atoms' spin on one Cr, it has 4 N at 1.84 to 2.01 Å, where Mg had 4 N at 2.10 to 2.20 Å. At a charge of +1, with three unpaired electrons and 91% of the atoms' spin on one Cr, it has 4 N at 1.96 to 2.09 Å, where Mg had 4 N at 2.10 to 2.20 Å. At a charge of 0, with four unpaired electrons and 92% of the atoms' spin on one Cr, it has 4 N at 2.03 to 2.25 Å, where Mg had 4 N at 2.10 to 2.20 Å.", "These energies put the crystal 34 meV per atom above its competing phases of other formulas, so it is taken as level with them, which narrows the chemical potentials' range or fixes them.", "At a charge of +1 the defect can capture a hole from the valence-band top, which frees 1.41 eV. The atoms then move, by 1.2 amu^½ Å in mass-weighted distance, and give 0.64 eV to phonons, so the emission peaks at 0.77 eV. Of that relaxation, 0.18 eV is the correction for the cell's size, mostly for the ions' polarisation beyond it. The motion and its forces are only those within the cell. By the forces that set off that motion, the phonons' mean energy is 64 meV, and so the Huang–Rhys factor is 10. That makes the band 0.48 eV wide at half its height in the cold, and 0.52 eV at 300 K. The two states' parabolas cross 0.23 eV up, which is the classical barrier to capture without light. Any error in HSE06's gap passes into these energies. Stiff modes rule the phonons' mean energy, so the Huang–Rhys factor is a lower bound. This isn't the light of a transition within Cr's own d or f shells, which wasn't calculated. The hole is taken from its band's edge, though by this method it first traps itself in this crystal, by 0.30 eV, which would lower the zero-phonon line by as much. In our tests in GaN, this method's emission peaks were 0.15 to 0.9 eV too low.", "Where Cr has a partly filled d or f shell, its levels are less sure, since r²SCAN misplaces such a shell. That near the valence-band top, and at so high a charge, (+3/+2) may not lie in the gap at all, given the error of the correction for the cell's size.", "N₂ is taken as no richer than at 1000 K and 1 bar, and all else is at 0 K. With the Fermi level less than 1.21 eV above the valence-band top its energy is below zero, so it would form until it had pushed the Fermi level back.", "At a charge of +4, where it isn't stable, the last carriers may be the band's own, which only so small a cell holds near the defect. The size correction reaches 3.3 eV, so the energy at a charge of +4 and +3 is less sure. The level (+3/+2) lies inside r²SCAN's own valence band, and would leave the gap if it moved with that edge to HSE06's. By this method, the last hole at a charge of +3 is bound hardly more deeply, if at all, than one that traps itself in the perfect crystal, which gains 0.30 eV with its self-interaction avoided. So it may belong or pass to the host, and that charge may not be stable. Only the nearest neighbours are listed, so longer bonds may be left out. HSE06 often makes so wide a gap too narrow, by a few tenths of an eV or, in the widest, by over 2 eV, so levels may lie further from one edge or both than is given, and one just inside the true gap may be missed. The edges' error also passes into the formation energies of charged states, and of those with a shallow or localised carrier."]}, "run_times": {"this_property": ["Our DFT code, r²SCAN single point (18 atoms, 60 k-points): 14 s on 4 vCPUs (Intel Xeon 6975P-C).", "Our DFT code, HSE06 single point with band energies (18 atoms, 60 k-points, bands at 1 k-point): 93 s on 16 vCPUs (Intel Xeon).", "Our DFT code, r²SCAN single point with band energies (18 atoms, 120 k-points, bands at 4 k-points): 26 s on 4 vCPUs (Intel Xeon Platinum 8488C).", "Our DFT code, r²SCAN DFPT Γ-point phonons, permittivity and Born charges with their ground state (18 atoms, 75 k-points, further k-points of its own for the field's response): 61 s on 16 vCPUs (AMD EPYC).", "pydefect, finite-size charge corrections, 43 runs: 2 to 4 s each on 4 vCPUs, summing to 1.8 min.", "Our DFT code, r²SCAN single point, 7 runs (72 atoms, 1 k-point): from 17 s to 2.0 min (spin-polarised, charged cell) on 4 vCPUs (Intel Xeon), summing to 9.8 min.", "Its runs, timed or not, include those on the perfect crystal, and any on an element, but not those behind its hull of competing phases."]}}